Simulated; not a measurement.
{"formula": "CuRhO3", "space_group": "Cmmm", "property": "plasma frequency and Fermi velocity", "method": {"name": "r²SCAN+U (U = 3 eV on Cu)", "program": "The DFT code and BoltzTraP2 26.3.1", "known_error": "In our tests on 28 metals, its plasma frequencies missed the measured ones by 13% in the median and were mostly too high, most of all in the magnets Fe and FeSn, at 1.7 and 2.6 times the measured."}, "notes": ["BoltzTraP2 interpolated the bands from 784 irreducible k-points. The sums over the Fermi surface are at 300 K, without spin–orbit coupling. The plasma frequency is Drude's, unscreened. All electrons are taken to have one mean free path λ, which isn't calculated. Correlations that make electrons heavier are left out.", "These figures depend on the U, and this method can leave a real Mott insulator metallic.", "These are the figures of the magnetic order that is given, and can change much with that order.", "The remaining notes are on the crystal's structure and ground state.", "r²SCAN+U can choose the wrong magnetic order, or give one to a crystal that really has none."], "caution": "The crystal's structure or ground state is in some doubt; see the notes after the results.", "values": {"plasma_frequency_eV": 1.65, "rms_fermi_velocity_1e5_m_per_s": 1.43, "resistivity_times_mean_free_path_1e-16_ohm_m2": 28.5, "lowest_plasma_frequency_eV": 1.16, "highest_plasma_frequency_eV": 2.05, "resistivity_times_mean_free_path_along_best_axis_1e-16_ohm_m2": 19.5, "resistivity_times_mean_free_path_along_worst_axis_1e-16_ohm_m2": 50.6, "spin_polarisation_of_current_percent": 100}, "structure": {"cell": {"a": 7.063, "b": 9.673, "c": 3.053}, "sites": [["Cu", "2a", 0, 0, 0], ["Cu", "2b", 0.5, 0, 0], ["Rh", "4f", 0.25, 0.25, 0.5], ["O", "4j", 0, 0.1423, 0.5], ["O", "8p", 0.1889, 0.3697, 0]], "relaxed_in": "r²SCAN+U (U = 3 eV on Cu)", "starting_structure": "a calculated one from the Alexandria database"}, "ground_state": {"method": "r²SCAN+U", "program": "dft", "energy_above_hull_meV_per_atom": 70, "magnetic_order": "ferrimagnetic", "kind_of_order_is_decided_in_this_method": false}, "notes_on_the_results": {"notes": ["The plasma frequency is 2.05 eV along c, 1.61 along b and 1.16 along a, with a root mean square of 1.65.", "The resistivity times λ is 19.5 × 10⁻¹⁶ Ω m² along c, 29.2 along b and 50.6 along a, with a harmonic mean of 28.5.", "The mean plasma frequency is 1.65 eV for the spin of the positive moments and 0.01 eV for the spin of the negative moments, which add in squares. In these sums the two spins have 0.53 and 0.00 states per eV and atom. With one relaxation time, the current's spin polarisation is 100%, in favour of the spin of the positive moments.", "The remaining notes are on the crystal's structure and ground state.", "The crystal comes out as a metal with its U, which suits insulators: a U favours moments, and an order of charges or orbitals that would open a gap can be missed."]}, "run_times": {"this_property": ["r²SCAN+U single point with band energies, 6 runs (10 atoms, 784 k-points, spin-polarised): from 12 s (bands at 392 k-points) to 25 s (bands at 320 k-points) on 16 vCPUs (AMD EPYC), summing to 2.0 min.", "BoltzTraP2, band interpolation and Boltzmann transport, 3 runs (10 atoms): from 3 s (8 bands, 132 irreducible k-points) to 5 s (7 bands, 784 irreducible k-points) on 4 vCPUs (AMD EPYC), summing to 11 s.", "Together these used 32 vCPU-minutes."]}}